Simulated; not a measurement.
{"formula": "ZnCl2", "space_group": "P4_2/nmc", "property": "effective masses", "method": {"name": "r²SCAN+rVV10 without spin–orbit coupling or phonons, as the bare bands' conductivity masses, averaged over each edge's carriers at 300 K", "program": "The DFT code and BoltzTraP2 26.3.1", "known_error": "In our tests against HSE06 with spin–orbit coupling, r²SCAN's mean masses were 8% off for the electrons of 12 semiconductors and 13% off for the holes of nine, which were mostly too light."}, "notes": ["A carrier's mass is the harmonic mean over directions.", "The distance to the next band is the least at one k-point, among the states within 0.1 eV of the edge.", "Spin–orbit coupling splits a degenerate valence top, and can make the holes' density-of-states mass lighter.", "The remaining notes are on the crystal's structure and ground state.", "The gap of a halide in r²SCAN+rVV10 is typically 25 to 35% too narrow, by our tests."], "values": {"electron_mass_mₑ": 0.39, "electron_masses_by_direction_mₑ": {"in the ab plane": 0.37, "along c": 0.43}, "electron_density_of_states_mass_mₑ": 0.38, "effective_density_of_conduction_states_at_300_K_per_cm3": 6e+18, "conduction_bottom_at": "Γ", "distance_to_the_next_conduction_band_eV": 1.12, "hole_mass_mₑ": 2.4, "hole_masses_by_direction_mₑ": {"in the ab plane": 2.0, "along c": 4.4}, "hole_density_of_states_mass_mₑ": 5.0, "effective_density_of_valence_states_at_300_K_per_cm3": 2.8e+20, "valence_top_at": "Γ", "distance_to_the_next_valence_band_eV": 0.0}, "structure": {"origin_choice": 2, "cell": {"a": 3.661, "c": 10.553}, "sites": [["Zn", "2a", 0.75, 0.25, 0.75], ["Cl", "4d", 0.25, 0.25, 0.1222]], "relaxed_in": "r²SCAN+rVV10", "starting_structure": "a calculated one from the Materials Project"}, "ground_state": {"method": "r²SCAN+rVV10", "program": "dft", "energy_above_hull_meV_per_atom": 0, "magnetic_order": "none"}, "notes_on_the_results": {"notes": ["Two bands meet at the valence top."]}, "run_times": {"this_property": ["r²SCAN+rVV10 single point with band energies, 3 runs (6 atoms, 100 k-points): from 7 s (bands at 50 k-points) to 13 s (bands at 143 k-points) on 4 vCPUs (AMD EPYC), summing to 28 s.", "r²SCAN+rVV10 single point with band energies, 3 runs (6 atoms, 100 k-points): from 7 s (bands at 248 k-points) to 7 s (bands at 320 k-points) on 16 vCPUs (AMD EPYC), summing to 21 s.", "BoltzTraP2, band interpolation and Boltzmann transport (6 atoms, 6 bands, 469 irreducible k-points): 30 s on 4 vCPUs (AMD EPYC).", "Together these used 9.5 vCPU-minutes."]}}